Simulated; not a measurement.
{"formula": "MgInGaF6", "space_group": "P312", "property": "Bader charges", "method": {"name": "r²SCAN, with Bader's analysis of the density", "program": "our DFT code", "known_error": "In our tests on over 100 crystals, our DFT code's and VASP's mean charges of an element differed by 0.01 e in the median, and by about 0.3 e at most, in perchlorates, where our DFT code's match a calculation with all the electrons."}, "notes": ["A Bader charge is not an oxidation state: in a salt it's usually smaller, and in an alloy it also counts how the atoms share the space.", "Our own script averages the atoms' charges, and gives any maximum of the density on a bond between two like atoms of a non-metal or metalloid to those atoms.", "The remaining notes are on the crystal's structure and ground state.", "The gap of a halide in r²SCAN is typically 25 to 35% too narrow, by our tests."], "structure": {"cell": {"a": 5.213, "c": 5.99}, "sites": [["Mg", "1a", 0, 0, 0], ["In", "1d", "1/3", "2/3", 0.5], ["Ga", "1e", "2/3", "1/3", 0], ["F", "6l", 0.3464, 0.0515, 0.823]], "relaxed_in": "r²SCAN", "starting_structure": "a calculated one from the Alexandria database"}, "values": {"mean_charges_e": {"Mg": 1.79, "In": 0.99, "Ga": 2.18, "F": -0.83}, "mean_basin_volumes_Å3": {"Mg": 4.5, "In": 31.0, "Ga": 6.6, "F": 15.8}}, "ground_state": {"method": "r²SCAN", "program": "our DFT code", "energy_above_hull_meV_per_atom": 34, "magnetic_order": "none"}, "notes_on_the_results": {"notes": ["The basins leave out 3% of the cell, where the density is under 0.001 electrons per bohr³."]}, "run_times": {"this_property": ["Our DFT code, r²SCAN single point with Bader charges (9 atoms, 7×7×7 k-mesh): 9 s on 4 vCPUs (AMD EPYC)."]}}